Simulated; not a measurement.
{"formula": "Ba3IrIn", "space_group": "P2_1/c", "property": "orbital make-up of the electronic states", "method": {"name": "r²SCAN, with Löwdin's projections of the states", "program": "our DFT code", "known_error": "In our tests on 61 crystals, our DFT code and VASP agreed within 0.05 eV on a centre and 1 point on a share nine times in ten, but another choice of orbitals often changes a share by 10 to 60% of itself, and typically moves a centre by 0.1 eV, or by 0.3 for an early metal's d and 0.7 for a metal's p."}, "notes": ["Our DFT code projects the states on free atoms' orbitals, made orthogonal by Löwdin's method, and our own script averages over energy, so counts and shares are approximate.", "A shell's centre is the mean energy of the middle 80% of its filled states, over all its element's atoms, and its marks are the means around their 10% and 90% points. Its count includes its share of the bonds, so a formally empty shell has one too.", "Energies are from the Fermi level, and states are counted down to −12 eV, or −17 for Ba 5p, In 5s and In 5p. A shell may have gaps between its marks, so its centre is a mean and needn't be a level. Weight in a distant band can pull a mark far out, and the centre too.", "Densities of states are of both spins, and are converged to about 5%, except beside narrow peaks and in dips. Those at the Fermi level are averaged over about 0.1 eV, so beside a steep edge they take in its tail.", "The rest of the states lies in shells that aren't named, such as most elements' outer s, or in no orbital, as between the atoms. Most metals' empty p shells aren't projected on, so their neighbours' counts and shares take in part of that weight.", "The empty d shell of Ba is projected on for the shares, and not for the counts.", "The d shell of Ba is wide enough to take in part of the neighbours' states, so its weight at the Fermi level can be too high.", "These states are calculated without spin–orbit coupling, which would split Ba 5p, In 5p and Ir 5d."], "values": {"filled_shells": {"Ba 5p": {"electrons_per_atom": 6.0, "centre_eV": -14.24, "lower_mark_eV": -14.8, "upper_mark_eV": -13.6}, "Ir 5d": {"electrons_per_atom": 8.5, "centre_eV": -2.14, "lower_mark_eV": -3.3, "upper_mark_eV": -0.9}, "In 5s": {"electrons_per_atom": 1.6, "centre_eV": -5.17, "lower_mark_eV": -5.8, "upper_mark_eV": -3.1}, "In 5p": {"electrons_per_atom": 3.2, "centre_eV": -1.1, "lower_mark_eV": -4.0, "upper_mark_eV": -0.2}}, "states_at_the_fermi_level_per_eV_per_atom": 0.81, "mean_states_per_eV_per_atom_in_ranges_from_the_fermi_level": {"−1.5 to 0 eV": 0.88, "−0.3 to 0 eV": 0.94, "0 to 0.3 eV": 0.74, "0 to 1.5 eV": 0.99}, "shares_at_the_fermi_level_percent": {"Ba 5d": 47, "In 5p": 24, "Ir 5d": 17, "In 5s": 1, "the rest": 12}, "states_at_the_fermi_level_per_eV_per_atom_of_its_element": {"Ba 5d": 0.63, "Ir 5d": 0.68, "In 5s": 0.021, "In 5p": 0.96}}, "structure": {"cell": {"a": 11.086, "b": 6.093, "c": 11.814, "beta": 99.19}, "sites": [["Ba", "4e", 0.0263, 0.0817, 0.1542], ["Ba", "4e", 0.252, 0.0063, 0.4462], ["Ba", "4e", 0.4123, 0.5194, 0.649], ["Ir", "4e", 0.0659, 0.5748, 0.0879], ["In", "4e", 0.2682, 0.5068, 0.251]], "relaxed_in": "r²SCAN", "starting_structure": "a calculated one from the Alexandria database"}, "ground_state": {"method": "r²SCAN", "program": "our DFT code", "energy_above_hull_meV_per_atom": 56, "magnetic_order": "none"}, "notes_on_the_results": {"notes": ["Within 1.5 eV of the Fermi level the density of states, per eV and atom and averaged over about 0.1 eV, is highest (1.51) at +1.45 eV. Within 1.5 eV of the Fermi level it is lowest (0.53) at −0.50 eV."]}, "run_times": {"this_property": ["Our DFT code, r²SCAN single point with density of states, 2 runs (20 atoms, 72 k-points, 396-point k-mesh for the density of states): 87 s to 3.2 min each on 16 vCPUs.", "Of these, the runs added for the analysis of the shells (methods run: r²SCAN) used 52 vCPU-minutes.", "Of these, the runs added for the analysis of the Fermi level (methods run: r²SCAN) used 23 vCPU-minutes.", "A calculation may also rest on runs that weren't added for it."]}}